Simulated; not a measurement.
{"formula": "Gd3NSe3", "space_group": "Pnma", "property": "band gap and magnetic moments under pressure", "method": {"name": "r²SCAN, from cells of slightly less and more volume with the shape and atoms relaxed, at 0 K", "program": "dft", "known_error": "In our tests of r²SCAN on nine mostly stiff crystals without moments, the gap's dE/d ln V was on average 1.0 eV from the measured one and its dE/dP 7 meV per GPa, though a soft crystal's error per GPa can be many times that, and those tests say nothing of a magnet's slopes."}, "notes": ["The remaining notes are on the crystal's structure and ground state.", "The gap in r²SCAN is typically 20 to 30% too narrow, by our tests.", "r²SCAN can choose the wrong magnetic order, or give one to a crystal that really has none."], "caution": "The crystal's structure or ground state is in some doubt; see the notes after the results.", "values": {"gap_slope_with_pressure_meV_per_GPa": -67.3, "gap_slope_with_log_volume_eV": 4.1, "least_direct_gap_slope_with_log_volume_eV": 4.21, "log_moment_slope_with_log_volume": 0.02, "hydrostatic_bulk_modulus_GPa": 61.0}, "structure": {"cell": {"a": 12.657, "b": 4, "c": 13.221}, "sites": [["Gd", "4c", 0.0433, 0.25, 0.1512], ["Gd", "4c", 0.0642, 0.25, 0.6326], ["Gd", "4c", 0.2041, 0.25, 0.8587], ["N", "4c", 0.0375, 0.25, 0.7963], ["Se", "4c", 0.096, 0.25, 0.3958], ["Se", "4c", 0.2768, 0.25, 0.1878], ["Se", "4c", 0.3708, 0.25, 0.4944]], "relaxed_in": "r²SCAN", "starting_structure": "a calculated one from the Materials Project"}, "ground_state": {"method": "r²SCAN", "program": "dft", "energy_above_hull_meV_per_atom": 0, "band_gap_eV": 1.45, "magnetic_order": "ferrimagnetic", "kind_of_order_is_decided_in_this_method": false}, "notes_on_the_results": {"notes": ["With 2% less and more volume (steps of 0.02 in ln V), and the shape and atoms relaxed, in the same magnetic order, the pressure changes by +1.29 and −1.15 GPa, which is a bulk modulus of 61.0 GPa. Each 1% of volume changes a by 0.36%, b by 0.24% and c by 0.40%.", "The r²SCAN gap changes by −85 meV when squeezed and by +79 meV when stretched, so dE/d ln V is 4.10 eV and dE/dP is −67.3 meV per GPa.", "The least direct gap changes by −85 meV when squeezed and by +84 meV when stretched, so its dE/d ln V is 4.21 eV and its dE/dP is −69.1 meV per GPa.", "The integral of the spin density's size, which is 3.06 μB per atom, changes by −0.03% when squeezed and by +0.03% when stretched, so d ln m/d ln V is 0.02. The net moment doesn't change.", "The remaining notes are on the crystal's structure and ground state.", "Learned potentials relaxed some other structures of this formula and put them higher, and DFT didn't calculate them, so one may still be lower.", "The magnetic order is undecided, since the lowest states are too close to rank with confidence.", "The gap depends on the order: in r²SCAN and on the same k-points, another state, with opposed spins and no net moment, has a gap that is 0.07 eV wider."]}, "run_times": {"this_property": ["r²SCAN relaxation in a fixed cell, 6 runs (28 atoms, 81 k-points, spin-polarised): from 74 s (1 step) to 3.2 min (5 steps) on 16 vCPUs (Intel Xeon), summing to 14 min.", "r²SCAN single point with band energies, 3 runs (28 atoms, 81 k-points, bands at 14 k-points, spin-polarised): 44 to 62 s each on 16 vCPUs (Intel Xeon), summing to 2.6 min.", "Together these used 4.5 vCPU-hours."]}}